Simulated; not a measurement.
{"material": "CuPd(110) on C-ended WC(0001) (tungsten carbide structure)", "family": "metal films on conducting carbides and nitrides", "design": {"metal": "CuPd(110)", "substrate": "WC(0001):C"}, "interface": "CuPd(110) on C-ended WC(0001) (tungsten carbide structure)", "metal_structure": "caesium chloride", "model": "A clean film on a clean face, at 0 K. It is strained to a common cell with at least six of its atoms to a layer, and never to a smaller one or a multiple of that, even where the two lattices match, so it usually meets the face at many different sites. The work of adhesion is the work to part them, or twice the metal's surface energy if that is less. The contact angle follows from it by the Young–Dupré equation.", "method": "r²SCAN+rVV10 with PAW at 450 eV, in the DFT code. The learned potential PET-MAD searched for the face's reconstruction and the film's placing, and DFT relaxed the lowest that it found, with the ceramic's lower half held and the film's outer layers rigid. There is no dipole correction. Each material's crystal and surface energy, and an insulator's band edges, were calculated once beforehand, and aren't among this design's timed runs.", "check_against_measurements": {"summary": "The work of adhesion was compared with published wetting, mostly read at second hand (Samsonov 1980, Xiao 1996, Nicholas 1998, Frage 2002, and others). Nearly all is of liquid drops, whose works were divided by 0.78, the median ratio of the liquids' measured tensions to the calculated surface energies. Only six pairs on these crystals were scored, too few for a verdict. Changes between Ag, Cu, Co and Ni on TiN were 0.89 J/m² off, against 1.68 for predicting none. The one change of substrate was 2.7 J/m² off, against a single doubtful angle for Co on ZrN, so the least change is supported only for a change of metal. On TiN and TiC, Ag, Cu, Co and Sn came out 0.5 to 1.2 J/m² too high. Pairs that reacted in the laboratory or were disputed were left out, though some are allowed here, such as Co on TiC. The angle was not scored, and the height is unchecked. Those six are all on the rock salt structure. Two that were found later, Cu on Mo₂C and Ag on Ti₂SnC, were missed by 0.1 and 0.2 J/m². The second was calculated to wet fully, so its value is just twice silver's surface energy. The other structures are unchecked, as are films of Sb, Bi and compounds.", "properties": {"work of adhesion": {"bar": "missed, with an error in a change of 1.30 J/m² where at most 0.45 was allowed, on 4 independent changes where 8 were needed", "least_change_taken_as_resolved": "1.5 J/m²"}}}, "warnings": ["The film is perfectly ordered, and none of its elements is let gather at a face. Its contact angle is only formal."], "work_of_adhesion_J_per_m2": 3.9, "work_to_part_J_per_m2": 4.56, "work_to_part_before_sides_relax_J_per_m2": 5.14, "work_to_part_by_PET_MAD_J_per_m2": 4.36, "given_back_as_sides_relax_J_per_m2": {"film": 0.18, "ceramic": 0.41}, "contact_angle_degrees": 0, "metal_surface_energy_J_per_m2": 1.95, "ceramic_surface_energy_mean_of_both_faces_J_per_m2": 5.39, "first_layer_above_highest_ceramic_atom_angstrom": 1.54, "first_layer_to_nearest_ceramic_atom": {"Cu–W": {"least_angstrom": 2.73, "mean_angstrom": 2.88, "film_atoms": 6, "film_atoms_near_the_least": 5, "near_means_within_angstrom": 0.35}, "Cu–C": {"least_angstrom": 1.86, "mean_angstrom": 1.98, "film_atoms": 6, "film_atoms_near_the_least": 6, "near_means_within_angstrom": 0.35}, "Pd–W": {"least_angstrom": 2.83, "mean_angstrom": 2.98, "film_atoms": 6, "film_atoms_near_the_least": 5, "near_means_within_angstrom": 0.35}, "Pd–C": {"least_angstrom": 1.94, "mean_angstrom": 2.08, "film_atoms": 6, "film_atoms_near_the_least": 6, "near_means_within_angstrom": 0.35}}, "in_the_top_angstrom_of_a_cell_of_the_bare_face": "1 C", "area_angstrom2": 73.2, "film_principal_strains": [0.0002, -0.02], "angle_as_laid_between_film_shortest_in_plane_bond_and_face_shortest_repeat_degrees": 19.1, "k_mesh": [5, 2, 1], "crystals": ["CuPd is indexed in Pm-3m, with a = 2.966 Å, as DFT relaxed it. It started from the Crystallography Open Database's entry 9008813, which PET-MAD relaxed first."], "structure_relaxed_by_PET_MAD": {"cell_angstrom": [[-0.0, 5.035, 0.0], [-14.533, 0.0, 0.0], [0.0, 0.0, 25.94]], "elements": ["W", "W", "W", "W", "W", "W", "W", "W", "W", "W", "C", "C", "C", "C", "C", "C", "C", "C", "C", "C", "W", "W", "W", "W", "W", "W", "W", "W", "W", "W", "C", "C", "C", "C", "C", "C", "C", "C", "C", "C", "W", "W", "W", "W", "W", "W", "W", "W", "W", "W", "C", "C", "C", "C", "C", "C", "C", "C", "C", "C", "Pd", "Pd", "Pd", "Pd", "Pd", "Pd", "Cu", "Cu", "Cu", "Cu", "Cu", "Cu", "Pd", "Pd", "Pd", "Pd", "Pd", "Pd", "Cu", "Cu", "Cu", "Cu", "Cu", "Cu", "Pd", "Pd", "Pd", "Pd", "Pd", "Pd", "Cu", "Cu", "Cu", "Cu", "Cu", "Cu", "Pd", "Pd", "Pd", "Pd", "Pd", "Pd", "Cu", "Cu", "Cu", "Cu", "Cu", "Cu"], "positions_angstrom": [[-11.627, 5.034, 5.5], [-13.08, 2.517, 5.5], [-8.72, 5.034, 5.5], [-10.174, 2.517, 5.5], [-5.814, 5.034, 5.5], [-7.267, 2.517, 5.5], [-2.907, 5.034, 5.5], [-4.36, 2.517, 5.5], [-0.0, 5.034, 5.5], [-1.454, 2.517, 5.5], [-11.627, 1.678, 6.859], [-13.08, 4.195, 6.859], [-8.72, 1.678, 6.859], [-10.174, 4.195, 6.859], [-5.814, 1.678, 6.859], [-7.267, 4.195, 6.859], [-2.907, 1.678, 6.859], [-4.36, 4.195, 6.859], [-0.0, 1.678, 6.859], [-1.454, 4.195, 6.859], [-11.627, 0.0, 8.296], [-13.08, 2.517, 8.296], [-8.72, 0.0, 8.296], [-10.173, 2.517, 8.296], [-5.813, 0.0, 8.296], [-7.267, 2.517, 8.296], [-2.907, 0.0, 8.296], [-4.36, 2.517, 8.296], [0.0, 0.0, 8.296], [-1.453, 2.517, 8.296], [-11.622, 1.678, 9.672], [-13.082, 4.201, 9.683], [-8.718, 1.682, 9.688], [-10.165, 4.2, 9.691], [-5.814, 1.676, 9.683], [-7.27, 4.193, 9.683], [-2.903, 1.685, 9.691], [-4.359, 4.189, 9.673], [-0.006, 1.68, 9.684], [-1.448, 4.197, 9.688], [-11.625, 5.026, 11.179], [-13.086, 2.516, 11.154], [-8.722, 5.042, 11.191], [-10.166, 2.528, 11.185], [-5.813, 5.019, 11.173], [-7.26, 2.51, 11.161], [-2.902, 5.036, 11.168], [-4.359, 2.505, 11.184], [0.01, 5.039, 11.17], [-1.458, 2.526, 11.18], [-11.636, 1.674, 12.333], [-13.096, 4.182, 12.457], [-8.712, 1.727, 12.456], [-10.152, 4.209, 12.492], [-5.828, 1.64, 12.472], [-7.256, 4.168, 12.402], [-2.901, 1.686, 12.479], [-4.349, 4.175, 12.348], [-0.002, 1.684, 12.431], [-1.44, 4.22, 12.436], [-6.569, 5.123, 14.064], [-18.917, 6.862, 14.035], [-9.435, 2.944, 14.089], [-14.247, 5.178, 13.97], [-11.592, 6.55, 14.306], [-16.22, 2.822, 13.985], [-9.114, 5.431, 13.903], [-6.981, 7.653, 13.824], [-11.714, 4.146, 13.934], [-16.764, 5.361, 13.9], [-13.73, 7.71, 13.926], [-18.809, 4.234, 14.224], [-7.93, 6.531, 16.119], [-5.593, 3.198, 16.193], [-10.379, 4.817, 16.152], [-15.236, 6.524, 16.185], [-12.775, 3.169, 16.226], [-17.577, 4.911, 16.282], [-7.972, 4.02, 16.07], [-5.456, 5.729, 16.253], [-10.335, 7.342, 16.361], [-15.192, 3.998, 16.136], [-12.862, 5.651, 16.254], [-17.648, 7.441, 16.2], [-6.727, 4.856, 18.342], [-18.838, 6.534, 18.342], [-9.149, 3.178, 18.342], [-13.993, 4.856, 18.342], [-11.571, 6.534, 18.342], [-16.416, 3.178, 18.342], [-9.149, 5.695, 18.342], [-6.727, 7.373, 18.342], [-11.571, 4.017, 18.342], [-16.416, 5.695, 18.342], [-13.993, 7.373, 18.342], [-18.838, 4.017, 18.342], [-7.938, 6.534, 20.44], [-5.516, 3.178, 20.44], [-10.36, 4.856, 20.44], [-15.204, 6.534, 20.44], [-12.782, 3.178, 20.44], [-17.627, 4.856, 20.44], [-7.938, 4.017, 20.44], [-5.516, 5.695, 20.44], [-10.36, 7.373, 20.44], [-15.204, 4.017, 20.44], [-12.782, 5.695, 20.44], [-17.627, 7.373, 20.44]]}, "structure_relaxed_by_DFT": {"cell_angstrom": [[-0.0, 5.035, 0.0], [-14.533, 0.0, 0.0], [0.0, 0.0, 25.94]], "elements": ["W", "W", "W", "W", "W", "W", "W", "W", "W", "W", "C", "C", "C", "C", "C", "C", "C", "C", "C", "C", "W", "W", "W", "W", "W", "W", "W", "W", "W", "W", "C", "C", "C", "C", "C", "C", "C", "C", "C", "C", "W", "W", "W", "W", "W", "W", "W", "W", "W", "W", "C", "C", "C", "C", "C", "C", "C", "C", "C", "C", "Pd", "Pd", "Pd", "Pd", "Pd", "Pd", "Cu", "Cu", "Cu", "Cu", "Cu", "Cu", "Pd", "Pd", "Pd", "Pd", "Pd", "Pd", "Cu", "Cu", "Cu", "Cu", "Cu", "Cu", "Pd", "Pd", "Pd", "Pd", "Pd", "Pd", "Cu", "Cu", "Cu", "Cu", "Cu", "Cu", "Pd", "Pd", "Pd", "Pd", "Pd", "Pd", "Cu", "Cu", "Cu", "Cu", "Cu", "Cu"], "positions_angstrom": [[-11.627, 5.034, 5.5], [-13.08, 2.517, 5.5], [-8.72, 5.034, 5.5], [-10.174, 2.517, 5.5], [-5.814, 5.034, 5.5], [-7.267, 2.517, 5.5], [-2.907, 5.034, 5.5], [-4.36, 2.517, 5.5], [-0.0, 5.034, 5.5], [-1.454, 2.517, 5.5], [-11.627, 1.678, 6.859], [-13.08, 4.195, 6.859], [-8.72, 1.678, 6.859], [-10.174, 4.195, 6.859], [-5.814, 1.678, 6.859], [-7.267, 4.195, 6.859], [-2.907, 1.678, 6.859], [-4.36, 4.195, 6.859], [-0.0, 1.678, 6.859], [-1.454, 4.195, 6.859], [-11.627, 0.0, 8.296], [-13.08, 2.517, 8.296], [-8.72, 0.0, 8.296], [-10.173, 2.517, 8.296], [-5.813, 0.0, 8.296], [-7.267, 2.517, 8.296], [-2.907, 0.0, 8.296], [-4.36, 2.517, 8.296], [0.0, 0.0, 8.296], [-1.453, 2.517, 8.296], [-11.624, 1.678, 9.674], [-13.082, 4.198, 9.672], [-8.718, 1.679, 9.672], [-10.168, 4.198, 9.676], [-5.813, 1.676, 9.668], [-7.273, 4.196, 9.671], [-2.903, 1.68, 9.673], [-4.36, 4.191, 9.672], [-0.007, 1.68, 9.674], [-1.448, 4.198, 9.674], [-11.627, 5.019, 11.162], [-13.094, 2.526, 11.145], [-8.719, 5.036, 11.164], [-10.158, 2.531, 11.165], [-5.824, 5.028, 11.163], [-7.264, 2.505, 11.142], [-2.9, 5.039, 11.152], [-4.362, 2.498, 11.166], [0.005, 5.036, 11.156], [-1.456, 2.52, 11.16], [-11.638, 1.675, 12.287], [-13.092, 4.188, 12.404], [-8.713, 1.69, 12.383], [-10.16, 4.219, 12.416], [-5.832, 1.66, 12.394], [-7.264, 4.144, 12.356], [-2.899, 1.676, 12.402], [-4.364, 4.178, 12.299], [0.006, 1.664, 12.38], [-1.458, 4.199, 12.373], [-6.559, 5.075, 13.997], [-18.913, 6.806, 13.959], [-9.376, 2.975, 13.969], [-14.171, 5.211, 13.955], [-11.566, 6.584, 14.222], [-16.272, 2.888, 13.965], [-9.136, 5.471, 13.861], [-6.894, 7.602, 13.842], [-11.662, 4.149, 13.84], [-16.702, 5.427, 13.825], [-13.752, 7.75, 13.83], [-18.763, 4.189, 14.159], [-7.924, 6.517, 16.041], [-5.581, 3.231, 16.116], [-10.375, 4.851, 16.08], [-15.227, 6.563, 16.107], [-12.775, 3.218, 16.114], [-17.575, 4.932, 16.183], [-7.981, 4.003, 16.0], [-5.463, 5.762, 16.167], [-10.323, 7.38, 16.251], [-15.194, 4.037, 16.066], [-12.848, 5.705, 16.178], [-17.651, 7.448, 16.129], [-6.724, 4.88, 18.241], [-18.835, 6.558, 18.241], [-9.146, 3.202, 18.241], [-13.991, 4.88, 18.241], [-11.569, 6.558, 18.241], [-16.413, 3.202, 18.241], [-9.146, 5.719, 18.241], [-6.724, 7.397, 18.241], [-11.568, 4.041, 18.241], [-16.413, 5.719, 18.241], [-13.991, 7.397, 18.241], [-18.835, 4.041, 18.241], [-7.935, 6.558, 20.338], [-5.513, 3.202, 20.338], [-10.357, 4.88, 20.338], [-15.202, 6.558, 20.338], [-12.78, 3.202, 20.338], [-17.624, 4.88, 20.338], [-7.935, 4.041, 20.338], [-5.513, 5.719, 20.338], [-10.357, 7.397, 20.338], [-15.202, 4.041, 20.338], [-12.78, 5.719, 20.338], [-17.624, 7.397, 20.338]]}, "work_of_adhesion_is_capped": "The calculated work to part is larger than the metal's own work of cohesion, so the work of adhesion is the latter. The work to part is the interface's, and a margin of under about 0.1 J/m² doesn't settle which would break first.", "run_times": ["search of a film's placings with PET-MAD (108 atoms): 72 s on 16 vCPUs (Intel Xeon).", "r²SCAN+rVV10 relaxation of a slab, 5 runs (48 to 108 atoms): 32 to 363 s each on 16 vCPUs (AMD EPYC)."]}